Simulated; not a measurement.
{"formula": "Ga4SnS7", "space_group": "Pc", "property": "point defect", "of": {"defect": "S on Sn's site"}, "method": {"name": "DD-RSH-CAM supercell at one k-point, with the atoms held where r²SCAN left them after a search in PBEsol, and corrected for its size", "program": "VASP 6.6.1, with our DFT code for the band gap and the permittivities, and pydefect 0.10.1 for the correction"}, "notes": ["Charges from +2 to −2 were calculated, in a supercell of 48 atoms whose images lie 9.7 Å apart. There, at one mean-value k-point, away from Γ, VASP relaxed 20 defect structures with PBEsol, and then, with r²SCAN, the best at each charge that the defect held. A relaxation stops, often at its first step in the second functional, once it is predicted to gain under 4 meV more in the first or 8 meV in the second, and that gain is counted. One that runs out of steps may have up to 50 meV left. The size correction (after Kumagai and Oba) uses a static permittivity of 8 to 21 by axis.", "Only the nearest neighbours are listed, so longer bonds may be left out.", "The remaining notes are on the crystal's structure and ground state.", "The gap in r²SCAN is typically 20 to 30% too narrow, by our tests."], "caution": "Some of these results are doubtful; see the notes after them.", "structure": {"cell": {"a": 7.31, "b": 6.42, "c": 12.515, "beta": 106.36}, "sites": [["Ga", "2a", 0, 0.0605, 0], ["Ga", "2a", 0.2491, 0.4251, 0.508], ["Ga", "2a", 0.3703, 0.2469, 0.2424], ["Ga", "2a", 0.5044, 0.0726, 0.0022], ["Sn", "2a", 0.8489, 0.3677, 0.1984], ["S", "2a", 0.0916, 0.0642, 0.1915], ["S", "2a", 0.2163, 0.2435, 0.9294], ["S", "2a", 0.3629, 0.4198, 0.6924], ["S", "2a", 0.4771, 0.2628, 0.4367], ["S", "2a", 0.6029, 0.0608, 0.1935], ["S", "2a", 0.7325, 0.2586, 0.9565], ["S", "2a", 0.9626, 0.2702, 0.4358]], "relaxed_in": "r²SCAN", "starting_structure": "a measured one from the Crystallography Open Database"}, "values": {"host_band_gap_eV": 3.78, "stable_charges": [2, 1, 0, -2], "transition_levels": [{"charges": "+2/+1", "above_valence_band_eV": 0.32, "below_conduction_band_eV": 3.46}, {"charges": "+1/0", "above_valence_band_eV": 0.57, "below_conduction_band_eV": 3.2}, {"charges": "0/-2", "above_valence_band_eV": 2.0, "below_conduction_band_eV": 1.78}]}, "ground_state": {"method": "r²SCAN", "program": "our DFT code", "energy_above_hull_meV_per_atom": 0, "magnetic_order": "none"}, "notes_on_the_results": {"notes": ["VASP then ran DD-RSH-CAM on five of the defect's structures and on the perfect cell, with the atoms held. Those are the states that were stable in r²SCAN or might become so, and the hybrid hasn't tested any other charge. The valence-band top is the perfect cell's highest level, moved by r²SCAN's step from its k-point to the true top, and the gap of 3.8 eV is DD-RSH-CAM's by our DFT code. These values leave out spin–orbit coupling, which hardly changes the ground state's gap. DD-RSH-CAM's share of exact exchange falls from 100% at short range to 18% at long range, which is the inverse of the crystal's electronic permittivity, and is half way between at 0.4 Å.", "As the Fermi level rises through the gap, the defect's charge goes from +2 to +1, then 0, then −2. (+2/+1) lies 0.32 eV above the valence-band top and 3.46 eV below the conduction-band bottom. (+1/0) lies 0.57 eV above the valence-band top and 3.20 eV below the conduction-band bottom. (0/−2) lies 2.00 eV above the valence-band top and 1.78 eV below the conduction-band bottom. It takes more than one electron at once (negative U), and there the charge −1 lies 0.30 eV higher.", "Counting from the valence-band top, the study from r²SCAN's energies, in HSE06's gap of 3.2 eV, has (+2/+1) at 0.02 eV; (+1/0) at 0.37 eV; (0/−2) at 1.59 eV. That puts (+2/+1) 3.22 eV, (+1/0) 2.87 eV and (0/−2) 1.66 eV below HSE06's conduction-band bottom.", "At a charge of +2, it has 4 S at 2.10 to 2.62 Å, where Sn had 4 S at 2.65 to 2.99 Å, and lies 0.8 Å off the site. At a charge of +1, with one unpaired electron and 81% of the atoms' spin on two S, it has 3 S at 2.09 to 2.92 Å, where Sn had 4 S at 2.65 to 2.99 Å (of which 1 S is now 3.22 Å away), and lies 0.6 Å off the site. At a charge of 0, it has 2 S at 2.06 to 2.12 Å, where Sn had 4 S at 2.65 to 2.99 Å (of which 2 S are now 3.45 to 3.88 Å away), and lies 1.3 Å off the site. At a charge of −2, it has 1 S at 2.06 Å and 1 Ga at 2.38 Å, where Sn had 4 S at 2.65 to 2.99 Å (of which 3 S are now 3.39 to 3.74 Å away), and lies 1.3 Å off the site, and one Ga atom has moved 0.8 Å towards the defect's site.", "At a charge of +1, DD-RSH-CAM leaves a force of 0.7 eV/Å, net of any in the perfect cell, on an atom, so that state might gain up to some tenths of an eV by relaxing.", "At a charge of +2 at least one starting structure didn't settle, or rearranged the whole cell, and is left out.", "In the study in r²SCAN, the last hole at a charge of +2 and +1 is bound hardly more deeply, if at all, than one that traps itself in the perfect crystal, which gains perhaps 0.30 eV with its self-interaction avoided. So it may belong or pass to the host, and those charges may not be stable."], "on_the_method": {"known_error": "This sort of defect wasn't checked systematically, but donors' levels deeper than 0.1 eV were 0.4 eV from measured ones on average, and anion vacancies' 0.2 eV."}}, "run_times": {"this_property": ["Our DFT code, r²SCAN DFPT permittivity and Born charges with their ground state (24 atoms, 36 k-points, further k-points of its own for the field's response): 62 s on 16 vCPUs (AMD EPYC).", "Our DFT code, RPA@r²SCAN dielectric matrix at one q-point with its ground state (24 atoms, 2 k-points, 2,351 empty bands, 100 eV screening cutoff): 2.1 min on 16 vCPUs (AMD EPYC).", "Our DFT code, DD-RSH-CAM single point (24 atoms, 24 k-points): 2.4 min on 32 vCPUs (AMD EPYC).", "Our DFT code, DD-RSH-CAM's screened stand-in single point with band energies (24 atoms, 24 k-points, bands at 2 k-points): 4.4 min on 32 vCPUs (AMD EPYC).", "Our DFT code, r²SCAN single point (24 atoms, 24 k-points): 23 s on 4 vCPUs (AMD EPYC).", "Our DFT code, HSE06 single point with band energies (24 atoms, 24 k-points, bands at 2 k-points): 3.1 min on 32 vCPUs (AMD EPYC).", "Our DFT code, r²SCAN single point with band energies (24 atoms, 36 k-points, bands at 4 k-points): 13 s on 16 vCPUs (AMD EPYC).", "Our DFT code, r²SCAN DFPT Γ-point phonons, permittivity and Born charges with their ground state (24 atoms, 36 k-points, further k-points of its own for the field's response): 2.8 min on 16 vCPUs (AMD EPYC).", "pydefect, finite-size charge corrections, 23 runs: 2 to 3 s each on 4 vCPUs, summing to 50 s.", "Its runs, timed or not, include those on the perfect crystal, and the semilocal search for the defect's structures."]}}